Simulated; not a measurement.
{"formula": "Ge2As2Te5", "space_group": "P-3m1", "property": "electronic permittivity and Born charges", "method": {"name": "HSE06 perturbation theory, with the ions held, on the structure from r²SCAN+rVV10", "program": "dft", "known_error": "In our tests of HSE06 on 19 crystals without moments, the electronic permittivity was typically 2% from the measured one, and at worst 35% too low."}, "notes": ["The remaining notes are on the crystal's structure and ground state.", "The ground state's two gaps alone don't show whether spin–orbit coupling has inverted the bands.", "With spin–orbit coupling a gap in r²SCAN+rVV10 is usually too narrow, unless the bands are inverted, so it needn't be nearer the real one than the gap without."], "caution": "Some of these results are doubtful; see the notes after them.", "values": {"electronic_permittivity": null, "refractive_index": null, "principal_refractive_indices": null, "birefringence": null, "reflectance_below_the_gap": null, "electronic_polarisability_Å3_per_formula_unit": null, "electronic_permittivity_tensor": null, "born_charges_e": null}, "structure": {"cell": {"a": 4.117, "c": 16.741}, "sites": [["Ge", "2d", "1/3", "2/3", 0.1053], ["As", "2c", 0, 0, 0.3181], ["Te", "1a", 0, 0, 0], ["Te", "2d", "1/3", "2/3", 0.4101], ["Te", "2d", "1/3", "2/3", 0.7925]], "relaxed_in": "r²SCAN+rVV10", "starting_structure": "a calculated one from the Materials Project"}, "ground_state": {"method": "r²SCAN+rVV10", "program": "dft", "energy_above_hull_meV_per_atom": 30, "magnetic_order": "none"}, "notes_on_the_results": {"notes": ["The numbers that follow are only as calculated, and are too unsure to count as results. The response to a field didn't converge with the k-points of our usual mesh, and no finer one was run.", "Electronic permittivity ε∞, with the ions held: 53.39 in the plane of a and b and 29.51 along c, with a mean of 45.43. Well below the gap and above the vibrations, the mean gives a refractive index of 6.740, and the birefringence is 1.875, with the lower index for a field along c.", "Born charges in e, as means over directions: Ge +8.18 (principal values +5.63, +9.45 and +9.45), As +9.96 (principal values +4.57, +12.65 and +12.65), Te1 −8.40 (principal values −9.57, −9.57 and −6.08), Te2 −5.57 (principal values −7.74, −7.74 and −1.24), Te3 −8.36 (principal values −9.58, −9.58 and −5.92).", "Where the gap without exact exchange is narrow or closed, as it is here, HSE06's electronic permittivity can be far off.", "Spin–orbit coupling may invert the bands, and these values, which leave it out, could then be far off.", "The structure's stability wasn't tested in HSE06. In r²SCAN+rVV10 a vibration at Γ is imaginary, at 79i cm⁻¹.", "The remaining notes are on the crystal's structure and ground state.", "In r²SCAN+rVV10, a gap as narrow as this crystal's is often half the real one, or less."]}, "run_times": {"this_property": ["HSE06 single point (9 atoms, 36 k-points): 27 s on 16 vCPUs (AMD EPYC).", "HSE06 DFPT permittivity and Born charges with their ground state (9 atoms, 36 k-points): 6.2 min on 16 vCPUs (AMD EPYC).", "Together these used 1.8 vCPU-hours."]}}